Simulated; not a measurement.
{"formula": "Cu2CrSe4", "space_group": "P-42m", "property": "infrared spectrum", "method": {"name": "r²SCAN+rVV10, from the harmonic vibrations at Γ and the Born charges, with the response to a field in r²SCAN", "program": "dft", "known_error": "In our tests of r²SCAN on 200 measured infrared and Raman lines of 41 crystals, half of the frequencies were within 1.6% and nine in ten within 7%, soft ones worst, but no intensity was compared with a measurement."}, "notes": ["By symmetry, the optical modes are 2A1 + B1, seen in Raman spectra alone; 3B2 + 5E, seen in both Raman and infrared spectra; and 2A2, seen in neither.", "Only a few kinds of bond are examined in naming a mode's motion, so it may also stretch others.", "The lines are at their harmonic, transverse frequencies. Stability away from Γ wasn't calculated. Intensities are areas, averaged over directions and for a mole of the formula as it's written. A relative one has the largest as 100, and is null where symmetry forbids the line. Brackets give the direction of the field that is absorbed. Only the main shares of the kinetic energy are given.", "The remaining notes are on the crystal's structure and ground state.", "r²SCAN+rVV10 puts Cu's and Ag's filled d levels too high, so such a compound's gap is typically 0.6 to 1.1 eV too narrow, and can close."], "caution": "Some of these results are doubtful; see the notes after them.", "values": {"infrared_active_lines": 8, "strongest_line_cm-1": null}, "structure": {"cell": {"a": 5.37, "c": 5.41}, "sites": [["Cu", "2e", 0.5, 0, 0], ["Cr", "1a", 0, 0, 0], ["Se", "4n", 0.2342, 0.2342, 0.258]], "relaxed_in": "r²SCAN+rVV10", "starting_structure": "a calculated one, made by putting other elements into a structure from the Materials Project or the Crystallography Open Database and relaxing it with the learned potential PET-OMat"}, "ground_state": {"method": "r²SCAN+rVV10", "program": "dft", "energy_above_hull_meV_per_atom": 152, "magnetic_order": "none"}, "notes_on_the_results": {"notes": ["In r²SCAN+rVV10 the gap is only 0.19 eV, under the 0.3 eV that we ask of an infrared spectrum. So the spectrum's numbers are only as calculated, and none but the number of lines counts as a value.", "The Born charges, as means over directions and each element's atoms, are 0.01 for Cu, 1.02 for Cr and −0.26 for Se. A line's dipole needn't follow from the mean Born charges, since their principal values run from 0.67 to 1.19 for Cr and from −1.98 to 0.75 for Se.", "The remaining notes are on the crystal's structure and ground state.", "Another structure of this formula, one built by analogy with a form of Cu₂WSe₄, in space group I-42m, lies 8 meV per atom below the crystal."]}, "run_times": {"this_property": ["r²SCAN+rVV10 finite-difference Γ-point phonons with their ground state (7 atoms, 250 k-points): 2.1 min on 16 vCPUs (Intel Xeon).", "r²SCAN DFPT permittivity and Born charges with their ground state (7 atoms, 250 k-points, 686-point k-mesh for the density and further k-points of its own for the field's response): 1.8 min on 4 vCPUs (Intel Xeon 6975P-C).", "Together these used 42 vCPU-minutes."]}}